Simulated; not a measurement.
{"formula": "VRuSb", "space_group": "F-43m", "property": "orbital make-up of the electronic states", "method": {"name": "r²SCAN, with Löwdin's projections of the states", "program": "our DFT code", "known_error": "In our tests on 61 crystals, our DFT code and VASP agreed within 0.05 eV on a centre and 1 point on a share nine times in ten, but another choice of orbitals often changes a share by 10 to 60% of itself, and typically moves a centre by 0.1 eV, or by 0.3 for an early metal's d and 0.7 for a metal's p."}, "notes": ["Our DFT code projects the states on free atoms' orbitals, made orthogonal by Löwdin's method, and our own script averages over energy, so counts and shares are approximate.", "A shell's centre is the mean energy of the middle 80% of its filled states, over all its element's atoms, and its marks are the means around their 10% and 90% points. Its count includes its share of the bonds, so a formally empty shell has one too.", "Energies are from the valence-band top, and states are counted down to −12 eV, or −17 for V 3d, Sb 5s and Sb 5p. A shell may have gaps between its marks, so its centre is a mean and needn't be a level. Weight in a distant band can pull a mark far out, and the centre too.", "The shares of the highest filled and the lowest empty state are means over any states that are degenerate with them. Those within 0.3 eV can differ, since a flatter band nearby can outweigh that state.", "The rest of the states lies in shells that aren't named, such as most elements' outer s, or in no orbital, as between the atoms. Most metals' empty p shells aren't projected on, so their neighbours' counts and shares take in part of that weight.", "These states are calculated without spin–orbit coupling, which would split Sb 5p."], "caution": "The crystal's structure or ground state is in some doubt; see the notes after the results.", "values": {"filled_shells": {"V 3d": {"electrons_per_atom": 3.8, "centre_eV": -1.45, "lower_mark_eV": -4.0, "upper_mark_eV": -0.4}, "Ru 4d": {"electrons_per_atom": 7.6, "centre_eV": -2.48, "lower_mark_eV": -4.5, "upper_mark_eV": -0.9}, "Sb 5s": {"electrons_per_atom": 1.5, "centre_eV": -10.05, "lower_mark_eV": -10.7, "upper_mark_eV": -6.6}, "Sb 5p": {"electrons_per_atom": 3.5, "centre_eV": -3.6, "lower_mark_eV": -5.3, "upper_mark_eV": -0.7}}, "shares_within_0.3_eV_of_the_valence_band_top_percent": {"V 3d": 41, "Ru 4d": 37, "Sb 5p": 14, "the rest": 7}, "shares_within_0.3_eV_of_the_conduction_band_bottom_percent": {"V 3d": 91, "Ru 4d": 3, "Sb 5p": 3, "the rest": 3}, "shares_of_the_highest_filled_state_percent": {"Ru 4d": 43, "V 3d": 37, "Sb 5p": 13, "the rest": 7}, "shares_of_the_lowest_empty_state_percent": {"V 3d": 98, "the rest": 2}}, "structure": {"cell": {"a": 6.007}, "sites": [["V", "4a", 0, 0, 0], ["Ru", "4c", 0.25, 0.25, 0.25], ["Sb", "4b", 0.5, 0.5, 0.5]], "relaxed_in": "r²SCAN", "starting_structure": "a calculated one from the Materials Project"}, "ground_state": {"method": "r²SCAN", "program": "our DFT code", "energy_above_hull_meV_per_atom": 14, "magnetic_order": "none"}, "notes_on_the_results": {"notes": ["The remaining notes are on the crystal's structure and ground state.", "In r²SCAN, a gap as narrow as this crystal's is often half the real one, or less."]}, "run_times": {"this_property": ["Our DFT code, r²SCAN single point with density of states (3 atoms, 9×9×9 k-mesh, 16×16×16 k-mesh for the density of states): 12 s on 4 vCPUs (AMD EPYC)."]}}